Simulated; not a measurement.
{"formula": "Sc4PS4", "space_group": "I4/m", "property": "optical response and colour of a metal", "method": {"name": "r²SCAN", "program": "dft", "known_error": "In our tests on 21 metals, its reflectance near 633 nm missed the measured one by 4 percentage points in the median, but by 19 to 28 in copper, TiN and AuAl₂, and in an earlier test by 38 in VN."}, "notes": ["The spectrum is that of independent particles, without local fields or spin–orbit coupling. The free electrons' damping isn't calculated, but taken as 0.1 eV. The transitions between bands are smeared by 0.1 eV, and their lifetimes, which would smooth peaks and dips, are left out.", "A reflectance is a flat surface's at normal incidence, and the colour is that of its mirror reflection in daylight. They and ε are means over polarisations. The film is free-standing and has that mean ε, and the sunlight is AM1.5G. The sphere is far smaller than the wavelength, and a value for a range is a mean over photon energy.", "The lowest plasmon is taken as the first energy at which ε₁ rises through zero with an ε₂ under 2, or under 5 if that zero is sharp. The strongest peak of energy loss can lie far higher."], "structure": {"cell": {"a": 8.275, "c": 5.222}, "sites": [["Sc", "8h", 0.0999, 0.2895, 0], ["P", "2a", 0, 0, 0], ["S", "8h", 0.1923, 0.6008, 0]], "relaxed_in": "r²SCAN", "starting_structure": "a calculated one from the Alexandria database"}, "values": {"unscreened_plasma_energy_of_free_electrons_eV": 3.01, "polarisation_of_plasmon_and_onset": "none, as they are those of the mean ε", "lowest_plasmon_eV": 1.05, "interband_onset_eV": null, "width_of_clear_window_above_plasmon_eV": 0.0, "reflectance_percent": {"450 nm": 32, "550 nm": 29, "633 nm": 27, "650 nm": 26}, "permittivity_at_633_nm": {"ε1": 7.3, "ε2": 4.7}, "interband_ε2": {"0.5 eV": 5.0, "0.75 eV": 2.2, "1 eV": 1.3, "1.25 eV": 1.6, "1.5 eV": 3.3, "2 eV": 4.7, "3 eV": 6.2, "5 eV": 6.5}, "colour_CIELAB": {"L*": 61, "a*": -2, "b*": -4, "C*": 4}, "sunlight_absorbed_by_an_opaque_piece_percent": 68, "daylight_through_a_10_nm_film_percent": 52, "width_of_hyperbolic_range_eV": 0.0, "absorption_of_a_small_sphere_in_water_um2_per_um3": {"400 to 700 nm": 12, "700 to 1350 nm": 9.2}, "mean_interband_ε2_from_800_to_2500_nm": 2.2}, "ground_state": {"method": "r²SCAN", "program": "dft", "energy_above_hull_meV_per_atom": 83, "magnetic_order": "none"}, "notes_on_the_results": {"notes": ["The free electrons' plasma energy is 3.01 eV (3.0 across c and 3.1 along c). With the transitions between bands, the lowest plasmon lies at 1.05 eV, where the mean ε₁ rises through zero and ε₂, with the free electrons' part, is 2.1. With such a loss a zero counts only if its width is under a fifth of its energy, and this one's width is 0.19 eV, which depends on the assumed damping. By axis, the lowest plasmons are: none under 8 eV (a zero at 1.03 eV is too damped) across c and 1.07 eV along c.", "Up to 8 eV, the mean ε₂ of the transitions between bands has local peaks of 9.1 at 2.6 eV and 7.3 at 4.4 eV. It is already over 1 at 0.3 eV, the lowest energy that is looked at, so no onset is given. It is over 1 at the plasmon, so no clear window, in which it would stay under 1, opens there.", "Between 0.5 and 5 eV, a small sphere of it in water absorbs with its most prominent peak at 0.93 eV, where its cross-section for each volume is 42 μm² per μm³ and ε is −3.4 + 1.6i for the polarisation that absorbs most. The sphere's plasmon needs ε₁ near −3.5 and a small ε₂."]}, "run_times": {"this_property": ["r²SCAN single point with independent-particle optics (9 atoms, 320 k-points, 80-point k-mesh for the optics, 111 bands, k·p interpolation between the k-points): 27 s on 4 vCPUs (AMD EPYC)."]}}